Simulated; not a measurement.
{"formula": "Ca2PtZn2", "space_group": "C2/m", "property": "Bader charges", "method": {"name": "r²SCAN, with Bader's analysis of the density", "program": "our DFT code", "known_error": "In our tests on over 100 crystals, our DFT code's and VASP's mean charges of an element differed by 0.01 e in the median, and by about 0.3 e at most, in perchlorates, where our DFT code's match a calculation with all the electrons."}, "notes": ["Sites are numbered by element in the order of the structure's list, and are given only where an element's atoms differ by 0.05 e or more.", "A Bader charge is not an oxidation state: in a salt it's usually smaller, and in an alloy it also counts how the atoms share the space.", "Our own script averages the atoms' charges, and gives any maximum of the density on a bond between two like atoms of a non-metal or metalloid to those atoms.", "Electrons between the atoms, as in an electride, count as an atom's unless the density has a maximum there.", "The values leave out spin–orbit coupling."], "structure": {"cell": {"a": 10.586, "b": 4.274, "c": 10.914, "beta": 114.3}, "sites": [["Ca", "4i", 0.0059, 0, 0.3378], ["Ca", "4i", 0.2013, 0, 0.1256], ["Pt", "4i", 0.2885, 0, 0.6688], ["Zn", "4i", 0.3367, 0, 0.4485], ["Zn", "4i", 0.4937, 0, 0.1128]], "relaxed_in": "r²SCAN", "starting_structure": "a calculated one from the Alexandria database"}, "values": {"mean_charges_e": {"Ca": 1.36, "Pt": -1.7, "Zn": -0.51}, "charges_of_unlike_sites_e": {"Zn1": -0.1, "Zn2": -0.91}, "mean_basin_volumes_Å3": {"Ca": 15.2, "Pt": 31.2, "Zn": 25.4}}, "ground_state": {"method": "r²SCAN", "program": "our DFT code", "energy_above_hull_meV_per_atom": 25, "magnetic_order": "none"}, "run_times": {"this_property": ["Our DFT code, r²SCAN single point with Bader charges (10 atoms, 480 k-points): 18 s on 16 vCPUs (AMD EPYC)."]}}